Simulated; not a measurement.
{"formula": "Y4Rh7Ge6", "space_group": "Im-3m", "property": "orbital make-up of the electronic states", "method": {"name": "r²SCAN, with Löwdin's projections of the states", "program": "our DFT code", "known_error": "In our tests on 61 crystals, our DFT code and VASP agreed within 0.05 eV on a centre and 1 point on a share nine times in ten, but another choice of orbitals often changes a share by 10 to 60% of itself, and typically moves a centre by 0.1 eV, or by 0.3 for an early metal's d and 0.7 for a metal's p."}, "notes": ["Our DFT code projects the states on free atoms' orbitals, made orthogonal by Löwdin's method, and our own script averages over energy, so counts and shares are approximate.", "A shell's centre is the mean energy of the middle 80% of its filled states, over all its element's atoms, and its marks are the means around their 10% and 90% points. Its count includes its share of the bonds, so a formally empty shell has one too.", "Energies are from the Fermi level, and states are counted down to −12 eV, or −17 for Y 4d, Ge 4s and Ge 4p. A shell may have gaps between its marks, so its centre is a mean and needn't be a level. Weight in a distant band can pull a mark far out, and the centre too.", "Densities of states are of both spins, and are converged to about 5%, except beside narrow peaks and in dips. Those at the Fermi level are averaged over about 0.1 eV, so beside a steep edge they take in its tail.", "The rest of the states lies in shells that aren't named, such as most elements' outer s, or in no orbital, as between the atoms. Most metals' empty p shells aren't projected on, so their neighbours' counts and shares take in part of that weight.", "The d shell of Y is wide enough to take in part of the neighbours' states, so its weight in the filled states and at the Fermi level can be too high."], "values": {"filled_shells": {"Y 4d": {"electrons_per_atom": 2.0, "centre_eV": -3.0, "lower_mark_eV": -7.5, "upper_mark_eV": -0.6}, "Rh 4d": {"electrons_per_atom": 8.3, "centre_eV": -2.67, "lower_mark_eV": -4.5, "upper_mark_eV": -1.2}, "Ge 4s": {"electrons_per_atom": 1.3, "centre_eV": -9.09, "lower_mark_eV": -10.4, "upper_mark_eV": -5.0}, "Ge 4p": {"electrons_per_atom": 2.8, "centre_eV": -3.23, "lower_mark_eV": -5.4, "upper_mark_eV": -0.8}}, "states_at_the_fermi_level_per_eV_per_atom": 0.51, "mean_states_per_eV_per_atom_in_ranges_from_the_fermi_level": {"−1.5 to 0 eV": 0.68, "−0.3 to 0 eV": 0.52, "0 to 0.3 eV": 0.33, "0 to 1.5 eV": 0.38}, "shares_at_the_fermi_level_percent": {"Rh 4d": 38, "Y 4d": 26, "Ge 4p": 24, "Ge 4s": 2, "the rest": 10}, "states_at_the_fermi_level_per_eV_per_atom_of_its_element": {"Y 4d": 0.57, "Rh 4d": 0.47, "Ge 4s": 0.033, "Ge 4p": 0.35}}, "structure": {"cell": {"a": 8.357}, "sites": [["Y", "8c", 0.25, 0.25, 0.25], ["Rh", "2a", 0, 0, 0], ["Rh", "12d", 0.25, 0, 0.5], ["Ge", "12e", 0.3233, 0, 0]], "relaxed_in": "r²SCAN", "starting_structure": "a calculated one from the Open Quantum Materials Database"}, "ground_state": {"method": "r²SCAN", "program": "our DFT code", "energy_above_hull_meV_per_atom": 0, "magnetic_order": "none"}, "notes_on_the_results": {"notes": ["Within 1.5 eV of the Fermi level the density of states, per eV and atom and averaged over about 0.1 eV, is highest (1.50) at −1.40 eV. Within 1.5 eV of the Fermi level it is lowest (0.28) at +0.65 eV."]}, "run_times": {"this_property": ["Our DFT code, r²SCAN single point with density of states (17 atoms, 6×6×6 k-mesh, 11×11×11 k-mesh for the density of states): 50 s on 16 vCPUs (Intel Xeon)."]}}